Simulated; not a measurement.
{"formula": "Sr8CaP6", "space_group": "R-3", "property": "band gap under pressure", "method": {"name": "r²SCAN+rVV10, from cells of slightly less and more volume with the shape and atoms relaxed, at 0 K", "program": "dft", "known_error": "In our tests of r²SCAN on nine mostly stiff crystals without moments, the gap's dE/d ln V was on average 1.0 eV from the measured one and its dE/dP 7 meV per GPa, though a soft crystal's error per GPa can be many times that."}, "caution": "The crystal's structure or ground state is in some doubt; see the notes after the results.", "values": {"gap_slope_with_pressure_meV_per_GPa": -111, "gap_slope_with_log_volume_eV": 4.3, "least_direct_gap_slope_with_log_volume_eV": 2.48, "hydrostatic_bulk_modulus_GPa": 38.7}, "structure": {"cell": {"a": 8.812, "c": 19.887}, "sites": [["Sr", "6c", 0, 0, 0.3335], ["Sr", "18f", 0.0004, 0.3334, 0.8959], ["Ca", "3a", 0, 0, 0], ["P", "18f", 0.0004, 0.3302, 0.0717]], "relaxed_in": "r²SCAN+rVV10", "starting_structure": "a calculated one from the Alexandria database"}, "ground_state": {"method": "r²SCAN+rVV10", "program": "dft", "energy_above_hull_meV_per_atom": 37, "band_gap_eV": 0.88, "magnetic_order": "none"}, "notes_on_the_results": {"notes": ["With 2% less and more volume (steps of 0.02 in ln V), and the shape and atoms relaxed, the pressure changes by +0.83 and −0.72 GPa, which is a bulk modulus of 38.7 GPa. Each 1% of volume changes a by 0.13% and c by 0.74%.", "The r²SCAN+rVV10 gap changes by −87 meV when squeezed and by +85 meV when stretched, so dE/d ln V is 4.30 eV and dE/dP is −111.1 meV per GPa.", "The least direct gap changes by −50 meV when squeezed and by +49 meV when stretched, so its dE/d ln V is 2.48 eV and its dE/dP is −64.2 meV per GPa.", "The remaining notes are on the crystal's structure and ground state.", "At its size, the gap in r²SCAN+rVV10 is typically 20 to 40% too narrow, by our tests, and can be under half the real one."]}, "run_times": {"this_property": ["r²SCAN+rVV10 relaxation in a fixed cell, 7 runs (15 atoms, 98 k-points): from 8 s (1 step) to 13 s (3 steps) on 16 vCPUs (AMD EPYC), summing to 71 s.", "r²SCAN+rVV10 single point with band energies, 3 runs (15 atoms, bands at 33 k-points): from 8 s to 9 s (both of those: 4×4×4 k-mesh) on 16 vCPUs (AMD EPYC), summing to 25 s.", "Together these used 26 vCPU-minutes."]}}